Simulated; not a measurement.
{"formula": "Mn2Co2Ir2AlSi", "space_group": "P-4m2", "property": "magnetic ground state among collinear orders", "method": {"name": "r²SCAN", "program": "dft", "known_error": "On metals of V to Ni other than oxides and halides in our tests, it told rightly whether a magnet has a net moment or is an antiferromagnet in 82 of 96, made strong magnets' net moments 14% too large on average, and gave moments to 13 of 22 that have no magnetic order. Its competing phases and elements may have used any of our builds. Put on one zero, their energies agreed within 0.13 meV per atom in nine of ten, but about one magnetic run in fifty ended in another state."}, "notes": ["The moments are spins alone, and a site's is that within a sphere whose radius is about 0.4 of its atom's shortest bond.", "A label such as Mn1 counts that element's sites, in the structure's order.", "The values with spin–orbit coupling rest on a further run, with no atom moved and the spins started along c. All the others leave it out.", "The polarisation is averaged over about 0.1 eV.", "Moments that are too large can reverse the polarisation's sign, as they do in iron.", "r²SCAN puts the magnetic metals Cr, Fe and Co too low in energy beside many of their compounds, so one that has been made can seem unstable, most of all where that element is among its competing phases.", "In our tests r²SCAN made most magnetic metals' net moments too large, a few by over half. A weak moment can be several times too large, and even a large one may not be real."], "caution": "Some of these results are doubtful; see the notes after them.", "structure": {"cell": {"a": 4.133, "c": 5.864}, "sites": [["Mn", "1a", 0, 0, 0], ["Mn", "1c", 0.5, 0.5, 0.5], ["Co", "2g", 0, 0.5, 0.2555], ["Ir", "2g", 0, 0.5, 0.7413], ["Al", "1b", 0.5, 0.5, 0], ["Si", "1d", 0, 0, 0.5]], "relaxed_in": "r²SCAN", "starting_structure": "a calculated one from the Open Quantum Materials Database"}, "values": {"magnetic_order": "ferromagnetic", "kind_of_order_is_decided_in_this_method": true, "net_moment_μB_per_formula_unit": 9.06, "magnetisation_T": 1.05, "site_moments_μB": {"Mn1": 3.38, "Mn2": 3.22, "Co": 1.33, "Ir": 0.15, "Al": -0.07, "Si": -0.05}, "spin_polarisation_at_fermi_level_percent": 79, "with_spin_orbit": {"sizes_of_spin_moments_μB": {"Mn": {"from": 3.21, "to": 3.38}, "Co": 1.33}, "net_spin_moment_μB_per_formula_unit": 9.08}, "without_it_on_the_same_k_points": {"sizes_of_spin_moments_μB": {"Mn": {"from": 3.21, "to": 3.38}, "Co": 1.33}, "net_spin_moment_μB_per_formula_unit": 9.06}, "list_of_orders": [{"order": "parallel spins", "energy_meV_per_magnetic_atom": 0}, {"order": "spins opposed in half of the Co–Mn2 pairs at 2.52 Å, all of the Co–Mn1 pairs at 4.83 Å and all of the Mn1–Mn1 pairs at 5.86 Å", "energy_meV_per_magnetic_atom": 91}, {"order": "spins opposed in 1/4 of the Co–Mn2 pairs at 2.52 Å, 1/4 of the Co–Mn1 pairs at 4.83 Å and none of the Mn1–Mn1 pairs at 5.86 Å", "energy_meV_per_magnetic_atom": 104}, {"order": "spins opposed in all of the Co–Mn2 pairs at 2.52 Å, none of the Co–Mn1 pairs at 4.83 Å and none of the Mn1–Mn1 pairs at 5.86 Å", "energy_meV_per_magnetic_atom": 169}]}, "ground_state": {"method": "r²SCAN", "program": "dft", "energy_above_hull_meV_per_atom": 37}, "notes_on_the_results": {"notes": ["By their coarse meshes of k-points, the list's energies can be several meV off.", "This is the lowest state found from ten collinear starts. The list's distances and energies, per Mn or Co atom, are from rougher runs with fewer k-points, on the structure relaxed from parallel spins. With the two compared states relaxed and with the full k-points, the best other state of short period (spins opposed in 1/4 of the Co–Mn2 pairs at 2.52 Å, 3/4 of Co–Mn1 at 4.83 Å and all of Mn1–Mn1 at 5.86 Å) lies 95 meV per Mn or Co atom higher. An order that turns over less often, as with two layers up and two down, or unevenly, as with one spin in four, lies closer to parallel spins, at +90 meV per Mn or Co atom with the full k-points, but isn't counted as the best other state. The list leaves out further states, from +109 up.", "It isn't a half-metal: the minority spin has a gap of 1.41 eV, but the Fermi level lies 0.18 eV below it."]}}